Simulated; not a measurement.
{"step": "Al(Me-amd)(CH3)* → Al(CH3)* + Me-amd*", "abbreviations": {"Me-amd": "N,N'-dimethylacetamidinate, C4H9N2"}, "face": "Ni(111)", "about": "Part of a network of reactions for the thermal atomic layer deposition of Ni on itself. The slab was cut from the crystal at rev-vdW-DF2's lattice (a = 3.497 Å), and is 6.1 Å thick, with its lowest 50% of atoms held. It's a magnet in rev-vdW-DF2, with up to 0.7 μB on an atom, and the learned potentials that proposed its structures take no spin. In rev-vdW-DF2's tests of this slab with Cl, CO and an adatom, a finer k-mesh than the energies' moved an energy of adsorption by up to 0.01 eV (0.8%), a wider cell (where the site was the same) by 0.007 eV (0.4%), and more held layers by 0.01 eV (0.6%), where the percentages are of those energies' mean size. r²SCAN+rVV10 makes the clean slab a stronger magnet than rev-vdW-DF2 does (0.81 μB an atom against 0.65), and can stand apart on it: counted from CH₄ and H₂, it puts a C atom 0.48 eV higher, against at most 0.13 on the pure metals without spin.", "method": "Plane-wave PAW DFT in our DFT code. rev-vdW-DF2 made the structures and vibrations, from starts that learned potentials proposed, and r²SCAN+rVV10, optB88-vdW and RPBE are single points on those structures. optB88-vdW is close kin to rev-vdW-DF2, so their agreement shows little, and RPBE has no dispersion, so it binds large fragments too weakly. A star marks what is adsorbed. Each fragment is alone in its cell on a clean face, where a film that grows is crowded and rough. Energies are electronic, with no zero-point energy unless they say so. The slab is Ni64, with its lowest 32 atoms held, in a cell of 0.85 nm² by 25 Å, with a dipole correction. Its k-mesh is 2×2 shifted for structures and 3×3 shifted for energies, which are extrapolated from a Gaussian smearing of 0.2 eV. Each energy had a search for lower electronic states. rev-vdW-DF2's also tested for a magnet, and the other methods have spin only where it found one. Wavenumbers are with the slab held still, so by the reduced mass the stretch of a bond to one of its atoms is too low, by up to about half where that atom is much the lighter. Reactants and products are each at their lowest found, and apart, from runs that aren't among those timed here. Atoms count as bonded within 1.22 times the sum of their covalent radii plus 0.1 Å, and hollows of different stacking aren't told apart.", "search": "The learned potential PET-MAD began 32 scans, and refined the lowest, which it also tried at 24 other places. Another learned potential climbed from 32 copies of the lowest tops. DFT tried 3 of the lowest paths, and a lower one may exist. Moves between sites and conformers are taken to be faster than the step. One calculator jumped between all these structures, which is the likely cause of any warning on its trajectory's energy.", "known_errors": ["Against 15 barriers of small molecules on Ru, Rh, Ir and NiAl, derived from measurements (three are those of functionals that match molecular beams, one of them RPBE), the mean absolute error was 0.41 eV (46% of the mean size) in rev-vdW-DF2, 0.50 (55%) in r²SCAN+rVV10, 0.35 (39%) in optB88-vdW and 0.16 (18%) in RPBE. On average rev-vdW-DF2 put the 7 from the gas 0.56 eV (77%) too low, the 5 splittings on the surface 0.29 eV (31%) too low and the 3 recombinations 0.28 eV (22%) too high. In rev-vdW-DF2, 29 differences between them of over 0.2 eV (0.87 on average) were 58% off, and 86% had the right sign. So rev-vdW-DF2 missed our pass mark (0.2 eV and 25%, with differences under 50% off and 85% right in sign). RPBE met it. Trends between faces are barely tested. No measured case had a halogen, a precursor or a large ligand, or was on Mo or a silicide.", "In all 26 whole reactions that were checked against tabulated enthalpies (of metal halides, carbonyls and RuO₄), all four methods put the way from the gaseous precursor to the film too far uphill, by a mean 1.6 to 1.9 eV a molecule (47% to 57% of the mean size). Their spread doesn't show this error, and how it's shared among the steps is unknown.", "A random 162 steps were searched again on PET-MAD alone, about three times as hard and from another seed. In rev-vdW-DF2 its top was over 0.1 eV lower (about 14% of a typical barrier) in 24, and that much higher in 11. Only 10 of the lower ones were converged saddles that lead to the products, and those were at most 0.5 eV lower.", "As a test of the program alone, VASP made r²SCAN+rVV10 single points on the same structures for 1099 steps of smaller fragments without spin. Its barriers differed from our DFT code's by a mean 0.004 eV (0.6% of their mean size), and by at most 0.03."], "outcome": "The top is a saddle that was converged on DFT's forces, with a negative curvature along its mode. DFT relaxations from its two sides gave the structures before and after it. Those could stop at 0.05 eV/Å, so either may be a shelf and no true minimum.", "top_above_the_reactants_eV": {"rev-vdW-DF2": 0.47, "r²SCAN+rVV10": 0.34, "optB88-vdW": 0.48, "RPBE": 0.32, "range": "0.16 eV, 40% of their mean size (0.14 eV without RPBE)"}, "reaction_energy_eV": {"rev-vdW-DF2": 0.23, "r²SCAN+rVV10": 0.11, "optB88-vdW": 0.26, "RPBE": -0.1, "range": "0.36 eV, 206% of their mean size (0.15 eV without RPBE)", "signs": "differ, but only by RPBE's"}, "rates": {"about": "By transition-state theory, at kT/h over the highest in free energy of the top and the two sides, with no tunnelling, diffusion or count of equivalent paths. Where two fragments meet, a constant is per site, and is to be multiplied by both coverages. The adsorbate's atoms vibrate harmonically on a rigid slab, with imaginary modes and those under 50 cm⁻¹ raised to that, which understates the entropy of what is loosely bound.", "°C": [200, 300, 400], "forward": {"rev-vdW-DF2_zero_point_change_to_the_top_eV": 0.0, "rev-vdW-DF2_prefactor_over_the_top_at_300_°C_per_s": "2.3e+13", "log10_rate_constant_per_s": {"rev-vdW-DF2": [8.3, 9.2, 9.9], "r²SCAN+rVV10": [9.8, 10.4, 10.9], "optB88-vdW": [8.2, 9.2, 9.8], "RPBE": [9.9, 10.5, 11.0], "range": [1.7, 1.3, 1.2], "range_without_RPBE": [1.6, 1.2, 1.1]}}, "backward": {"rev-vdW-DF2_zero_point_change_to_the_top_eV": 0.0, "rev-vdW-DF2_prefactor_over_the_top_at_300_°C_per_s": "5.8e+11", "log10_rate_constant_per_s": {"rev-vdW-DF2": [9.2, 9.6, 9.9], "r²SCAN+rVV10": [9.4, 9.8, 10.1], "optB88-vdW": [9.4, 9.8, 10.1], "RPBE": [7.3, 8.1, 8.6], "range": [2.1, 1.7, 1.5], "range_without_RPBE": [0.2, 0.2, 0.2]}}}, "in_rev-vdW-DF2": {"apart": {"Al(Me-amd)(CH3)*": "Al to 3 Ni; N to 1 Ni (×2); C to 1 Ni", "Al(CH3)*": "Al to 3 Ni", "Me-amd*": "N to 1 Ni; N to 2 Ni"}, "along_the_path": {"before": {"eV_against_the_top_on_the_structures_mesh": -0.36, "parting_Al1–N16_Å": 2.03, "bonded": "Al to 3 Ni; N to 1 Ni (×2)"}, "top": {"eV_against_the_top_on_the_structures_mesh": 0.0, "parting_Al1–N16_Å": 2.65, "bonded": "Al to 4 Ni; N to 2 Ni; N to 1 Ni"}, "after": {"eV_against_the_top_on_the_structures_mesh": -0.05, "parting_Al1–N16_Å": 3.28, "bonded": "Al to 3 Ni; N to 2 Ni; N to 1 Ni"}}, "at_the_top": {"bonds_to_the_slab_Å": {"Al1–Ni(s)": [2.27, 2.34, 2.56, 2.91], "N10–Ni(s)": [2.03, 2.15], "N16–Ni(s)": [1.96]}, "own_bonds_Å": {"Al1–C2": 1.97, "C6–N10": 1.48, "N10–C11": 1.36, "C11–C12": 1.5, "C11–N16": 1.33, "N16–C17": 1.47}, "bader_charge_e": 0.65, "bader_charges_e": {"Al1": 1.85, "C2": -0.71, "C6": 0.3, "N10": -1.07, "C11": 0.96, "C12": 0.01, "N16": -1.15, "C17": 0.3}, "work_function_eV": {"clean": 5.33, "with_it": 3.65}, "d_band_centre_of_the_bonded_atoms_when_clean_eV": -1.46, "moment_of_the_cell_μB": {"clean": 41.45, "with_it": 40.35}, "largest_move_of_a_slab_atom_Å": 0.2, "wavenumbers_cm-1": "105i 53 77 85 89 99 104 116 146 171 195 216 225 253 264 285 327 371 433 517 531 590 620 628 644 791 935 996 1007 1068 1077 1090 1113 1118 1153 1322 1352 1361 1382 1393 1395 1399 1409 1423 1429 1447 1452 1477 2797 2885 2914 2930 2942 2952 2966 2972 2998 3007 3011 3085", "structure_Å": "Al1 0.00 0.00 1.84; C2 -0.06 -0.27 3.78; H3 0.94 -0.20 4.24; H4 -0.46 -1.27 3.99; H5 -0.72 0.47 4.27; C6 -3.04 4.04 2.58; H7 -2.85 5.05 2.99; H8 -3.35 3.36 3.39; H9 -3.91 4.12 1.90; N10 -1.88 3.50 1.85; C11 -0.77 3.30 2.61; C12 -0.73 3.88 4.00; H13 -1.52 3.46 4.63; H14 0.23 3.71 4.50; H15 -0.90 4.97 3.95; N16 0.26 2.63 2.10; C17 1.54 2.64 2.82; H18 2.25 2.00 2.27; H19 1.97 3.65 2.87; H20 1.45 2.23 3.84; Ni(s) 0.07 -1.82 0.03; Ni(s) -1.21 0.28 -0.07; Ni(s) 1.39 0.26 -0.03; Ni(s) 0.18 2.37 0.16; Ni(s) -2.36 2.44 0.18; Ni(s) -1.18 4.57 0.12"}}, "run_times": ["a search for a fragment's poses with the learned potential PET-MAD (84 atoms): 1,120 s on 16 vCPUs (Intel Xeon).", "a search for a step's saddles with the learned potential PET-MAD (84 atoms): 1,588 s on 16 vCPUs (Intel Xeon).", "rev-vdW-DF2 search for a saddle and its ends in our DFT code, with the learned potential PET-MAD choosing the steps, 2 runs (84 atoms): 556 to 1,848 s each on 16 vCPUs (AMD EPYC).", "rev-vdW-DF2 relaxation of a slab in our DFT code (64 atoms): 78 s on 16 vCPUs (AMD EPYC).", "rev-vdW-DF2 single point on a slab in our DFT code, with a search for lower electronic states, 3 runs (64 to 84 atoms): 123 to 237 s each on 16 vCPUs (AMD EPYC).", "r²SCAN+rVV10 single point on a slab in our DFT code, with a search for lower electronic states, 2 runs (64 to 84 atoms): 779 to 859 s each on 16 vCPUs (AMD EPYC, Intel Xeon).", "optB88-vdW single point on a slab in our DFT code, with a search for lower electronic states, 2 runs (64 to 84 atoms): 231 to 463 s each on 16 vCPUs (AMD EPYC, Intel Xeon).", "RPBE single point on a slab in our DFT code, with a search for lower electronic states, 2 runs (64 to 84 atoms): 187 to 205 s each on 16 vCPUs (AMD EPYC, Intel Xeon).", "searches for saddles and their ends with a learned potential, and not DFT (84 atoms): 7 s on one shared H100.", "rev-vdW-DF2 force constants of an adsorbate by finite differences in our DFT code, 4 runs (84 atoms): 618 to 2,152 s each on 16 vCPUs (AMD EPYC, Intel Xeon)."]}